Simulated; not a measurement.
{"formula": "Ba2CdB6O12", "space_group": "R-3", "property": "refractive index and optical absorption", "method": {"name": "r²SCAN by independent particles, moved to HSE06's gap, without excitons, local fields, phonons or spin–orbit coupling", "program": "dft", "known_error": "In our tests on 54 crystals with direct gaps over 1.2 eV, it missed the refractive index measured below the gap by 3% on average, while Abbe numbers were about a quarter too high, and absorption near the edge was often only half the measured."}, "notes": ["The onsets share the error of HSE06's gap. In our tests on 19 crystals other than halides to which it gave over 6 eV, HSE06 missed the measured gap, mostly an edge of absorption, by 0.65 eV on average, and was usually too narrow.", "The remaining notes are on the crystal's structure and ground state.", "The gap in r²SCAN is typically 20 to 30% too narrow, by our tests."], "structure": {"cell": {"a": 7.161, "c": 17.268}, "sites": [["Ba", "6c", 0, 0, 0.2092], ["Cd", "3a", 0, 0, 0], ["B", "18f", 0.0478, 0.2187, 0.5861], ["O", "18f", 0.0008, 0.2488, 0.9141], ["O", "18f", 0.0455, 0.211, 0.4119]], "relaxed_in": "r²SCAN", "starting_structure": "a calculated one from the Materials Project"}, "values": {"refractive_index_at_long_wavelengths": 1.68, "electronic_permittivity": 2.81, "refractive_index_at_589_nm": 1.69, "refractive_index_at_589_nm_by_polarisation": {"across c": 1.72, "along c": 1.63}, "birefringence_at_long_wavelengths": 0.084, "birefringence_at_589_nm": 0.088, "abbe_number": 67, "onset_of_direct_absorption_at_1_per_μm_eV": 7.06, "onset_above_band_gap_eV": 0.81, "onset_of_direct_absorption_at_10_per_μm_eV": 7.88, "direct_absorption_at_589_nm_per_μm": 0, "efficiency_of_an_ideal_solar_cell_0.5_μm_thick_by_direct_absorption_percent": 0.0}, "ground_state": {"method": "r²SCAN", "program": "dft", "energy_above_hull_meV_per_atom": 0, "magnetic_order": "none"}, "notes_on_the_results": {"notes": ["Every transition is moved up by 1.14 eV, which makes the least direct gap 6.73 eV, as in HSE06. The band gap in HSE06 is 6.26 eV, and without phonons nothing is absorbed between the two.", "The transition across r²SCAN's least direct gap, at Γ, is forbidden or nearly so: its Kane energy 2|p|²/m is under 0.01 eV. The first transition at that point whose mean Kane energy is 1 eV or more lies 0.35 eV higher.", "Direct absorption that is under 1 per μm, but can still matter in a thick piece, begins at the least direct gap of 6.73 eV.", "Some polarisation reaches 1 per μm at 7.03 eV, and at 7.27 eV all of them do, a spread of 0.24 eV. By axis, it is first reached at 7.03 eV across c and 7.27 eV along c.", "Up to 14 eV, the mean ε₂, smoothed, has peaks of 3.5 at 9.8 eV and 3.4 at 11.3 eV."]}, "run_times": {"this_property": ["HSE06 single point with band energies (21 atoms, 3×3×3 k-mesh, bands at 3 k-points): 20 s on 16 vCPUs (AMD EPYC).", "r²SCAN single point with independent-particle optics, 2 runs (21 atoms, 4×4×4 k-mesh): 13 s (1 k-point for the optics, 51 empty bands) and 6.7 min (72 empty bands) on 4 vCPUs (AMD EPYC).", "Together these used 33 vCPU-minutes."]}}